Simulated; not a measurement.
{"material": "amorphous Al₆₃Hf₃₀Nb₇ oxide", "family": "amorphous high-κ oxides", "design": {"base": "Al", "second": "Nb", "second_percent": 7, "third": "Hf", "third_percent": 30, "fourth": null, "fourth_percent": 0, "nitrogen": 0}, "nominal_atomic_percent": {"Al": 23.16, "Hf": 11.03, "Nb": 2.57, "O": 63.24}, "method": "One cell of this glass, which learned potentials quenched from the melt and DFT then relaxed. One cell's values scatter about the glass's. Springs kept the hot anions from pairing. So fast a quench leaves more disorder than a real glass has, and the composition may really crystallise or unmix. VASP then calculated the cells in r²SCAN+rVV10 at one k-point, without spin. A cell counts as relaxed if no force is over 0.15 eV/Å. A learned potential proposes how the ions follow a strain or a field, and directions in which it slides are pinned. That can leave one cell's modulus a fifth too high. The moduli are Voigt's averages, an upper bound. Neighbours are counted within 1.32 times the cation's usual distance to its three nearest anions, and their means are over the cations. The mean bond length averages each kind of bond's median. The formation energy is from the elements' crystals and molecules, whose runs had their own cutoff and k-meshes, with no correction. The electrons' responses are plain r²SCAN's. The spectrum is of independent electrons on a finer mesh, with the empty bands raised by HSE06's shift. Tauc's line is fitted where α is 30,000 to 200,000 per cm, and no gap is given where it ends well below the cells' lowest transitions. The index is at 633 nm, from ε∞ in a finite field, with that spectrum's dispersion.", "check_against_measurements": {"summary": "Against measurements on dense films and bulk glasses of oxides and oxynitrides, this method's mean error, and its root-mean-square error in a change, were: density 1% low and 5% (45 cases); Young's modulus 18% low and 21% (29 cases); index 1% high and 3% (34 cases); dielectric constant κ 3% low and 37% (76 cases); Tauc gap 13% low and 23% (31 cases, and 1 with no value). Over amorphous materials of all sorts, they were 1% high and 2% for 50 bond lengths, and 1% high and 13% for 53 coordination numbers. No formation energy or thermal conductivity was compared.", "properties": {"density": {"bar": "met", "least_change_taken_as_resolved": "12%"}, "Young's modulus": {"bar": "missed, with an error in a change of 21% (23% among films), against a bar of 11% and 64% for predicting no change", "least_change_taken_as_resolved": "26%"}, "refractive index": {"bar": "missed, with an error in a change of 4.1% among films, against a bar of 3.5% and 19% for predicting no change", "least_change_taken_as_resolved": "7%"}, "dielectric constant κ": {"bar": "missed, with an error in a change of 37% (45% among films), against a bar of 15% and 90% for predicting no change", "least_change_taken_as_resolved": "57%"}, "Tauc gap": {"bar": "missed, with an error in a change of 23%, against a bar of 9% and 39% for predicting no change", "least_change_taken_as_resolved": "26%"}, "mean bond length": {"bar": "missed, with an error in a change of 2.7% among films, against a bar of 2% and 22% for predicting no change", "least_change_taken_as_resolved": "4%"}, "mean coordination number": {"bar": "missed, with an error in a change of 13% (15% among films), against a bar of 10% and 69% for predicting no change", "least_change_taken_as_resolved": "17%"}}}, "atoms_in_the_cell": {"Al": 23, "Hf": 11, "Nb": 3, "O": 64}, "density_g_per_cm3": 5.749, "youngs_modulus_gpa": 172.347, "mean_coordination": 5.459, "mean_bond_length_angstrom": 1.945, "formation_energy_ev_per_atom": -3.352, "static_dielectric_constant": 14.327, "refractive_index": 1.915, "tauc_gap_ev": 4.01, "bulk_modulus_gpa": 147.551, "shear_modulus_gpa": 66.017, "electronic_dielectric_constant": 3.571, "hse06_gap_between_levels_at_gamma_ev": 4.4, "failures": [], "structure_from_the_learned_potential": {"cubic_cell_side_angstrom": 10.4, "positions_angstrom": {"Al": [[0.395, 9.203, 0.468], [3.037, 9.383, 0.949], [1.051, 1.928, 1.265], [5.746, 4.694, 1.111], [8.818, 8.289, 2.769], [6.081, 1.242, 7.395], [6.331, 0.267, 3.192], [5.727, 10.184, 10.354], [7.513, 7.273, 10.374], [7.474, 6.076, 7.242], [1.228, 10.072, 2.995], [1.937, 2.778, 5.414], [4.871, 7.398, 10.046], [9.332, 1.545, 3.941], [3.528, 10.187, 8.359], [2.4, 7.621, 8.702], [2.135, 7.18, 5.442], [9.908, 6.659, 5.167], [9.554, 7.662, 8.299], [6.391, 5.235, 4.115], [1.262, 5.171, 3.476], [5.702, 4.254, 8.685], [5.032, 3.041, 5.854]], "Hf": [[3.856, 10.369, 4.97], [4.846, 7.359, 6.667], [8.873, 3.381, 9.512], [3.932, 2.906, 3.043], [2.743, 4.743, 0.351], [4.028, 7.229, 3.007], [9.212, 5.188, 1.778], [0.905, 5.253, 7.484], [8.426, 0.133, 8.621], [8.238, 3.304, 6.35], [7.69, 9.191, 5.386]], "Nb": [[7.355, 2.189, 1.369], [1.265, 2.335, 8.281], [0.55, 10.022, 6.407]], "O": [[7.644, 9.467, 3.188], [5.813, 9.785, 4.699], [2.06, 3.649, 3.913], [3.608, 2.122, 5.212], [0.336, 1.327, 2.854], [9.985, 3.686, 7.705], [5.153, 2.942, 7.609], [1.709, 4.241, 9.149], [9.35, 6.269, 6.842], [6.113, 6.178, 0.127], [9.544, 2.939, 4.947], [3.306, 6.465, 9.819], [7.502, 4.445, 8.105], [5.057, 4.056, 4.431], [10.386, 0.675, 8.149], [6.292, 0.74, 9.072], [2.839, 9.219, 2.735], [2.046, 9.363, 7.583], [3.999, 10.237, 10.144], [7.995, 7.031, 8.732], [4.25, 8.326, 8.433], [1.024, 5.638, 5.494], [0.665, 8.135, 5.518], [10.391, 8.946, 2.242], [9.953, 5.704, 3.603], [6.815, 7.642, 6.448], [2.723, 1.392, 8.635], [6.294, 0.484, 1.425], [9.417, 0.118, 5.069], [0.339, 2.394, 10.089], [0.734, 6.962, 8.58], [6.581, 2.157, 5.804], [6.393, 8.605, 10.106], [4.372, 8.111, 1.218], [2.778, 6.65, 7.054], [2.609, 2.799, 1.448], [9.32, 5.163, 10.206], [5.488, 5.776, 7.654], [5.427, 6.711, 4.316], [9.339, 9.031, 7.166], [1.891, 8.519, 10.258], [1.496, 0.185, 1.062], [2.33, 6.577, 3.725], [2.104, 3.665, 6.893], [1.111, 1.542, 6.348], [8.112, 2.041, 7.955], [7.647, 1.61, 3.261], [8.496, 7.187, 1.441], [1.773, 10.323, 4.718], [8.695, 7.669, 4.428], [4.581, 0.983, 3.286], [9.457, 8.962, 9.764], [7.363, 5.013, 5.587], [7.224, 10.29, 6.999], [5.577, 3.018, 1.911], [4.508, 0.256, 6.916], [7.007, 3.593, 0.023], [9.032, 3.179, 1.655], [7.1, 5.064, 2.491], [1.057, 5.075, 1.671], [4.154, 5.333, 2.041], [4.597, 4.169, 10.087], [3.605, 8.272, 5.216], [8.401, 1.304, 0.038]]}}, "structure_relaxed_by_dft": {"cubic_cell_side_angstrom": 10.393, "positions_angstrom": {"Al": [[0.399, 9.185, 0.473], [3.037, 9.367, 0.949], [1.055, 1.918, 1.26], [5.732, 4.695, 1.116], [8.808, 8.279, 2.774], [6.097, 1.256, 7.4], [6.315, 0.266, 3.196], [5.722, 10.175, 10.352], [7.506, 7.265, 10.366], [7.467, 6.078, 7.244], [1.227, 10.058, 2.991], [1.947, 2.787, 5.412], [4.868, 7.382, 10.02], [9.324, 1.545, 3.938], [3.543, 10.175, 8.353], [2.41, 7.621, 8.68], [2.13, 7.171, 5.431], [9.891, 6.647, 5.17], [9.553, 7.651, 8.295], [6.385, 5.243, 4.119], [1.246, 5.17, 3.49], [5.722, 4.249, 8.706], [5.033, 3.049, 5.862]], "Hf": [[3.852, 10.375, 4.98], [4.855, 7.333, 6.625], [8.874, 3.374, 9.507], [3.926, 2.913, 3.047], [2.74, 4.747, 0.357], [4.012, 7.255, 3.022], [9.217, 5.197, 1.763], [0.904, 5.25, 7.481], [8.423, 0.129, 8.618], [8.231, 3.309, 6.354], [7.683, 9.193, 5.381]], "Nb": [[7.333, 2.186, 1.359], [1.28, 2.338, 8.271], [0.55, 10.012, 6.399]], "O": [[7.624, 9.45, 3.185], [5.798, 9.774, 4.704], [2.053, 3.647, 3.905], [3.611, 2.132, 5.209], [0.326, 1.319, 2.845], [9.984, 3.667, 7.692], [5.168, 2.943, 7.616], [1.702, 4.231, 9.144], [9.348, 6.259, 6.847], [6.113, 6.158, 0.108], [9.537, 2.944, 4.939], [3.302, 6.455, 9.794], [7.514, 4.448, 8.096], [5.058, 4.063, 4.437], [10.371, 0.68, 8.12], [6.287, 0.735, 9.074], [2.837, 9.196, 2.733], [2.051, 9.36, 7.569], [3.996, 10.222, 10.139], [7.988, 7.036, 8.725], [4.25, 8.32, 8.415], [1.018, 5.622, 5.477], [0.657, 8.122, 5.512], [10.381, 8.931, 2.244], [9.928, 5.707, 3.599], [6.818, 7.646, 6.457], [2.725, 1.376, 8.634], [6.28, 0.483, 1.432], [9.409, 0.123, 5.066], [0.339, 2.374, 10.081], [0.746, 6.966, 8.564], [6.581, 2.163, 5.796], [6.384, 8.595, 10.11], [4.359, 8.081, 1.207], [2.781, 6.637, 7.034], [2.607, 2.798, 1.442], [9.321, 5.172, 10.183], [5.49, 5.77, 7.655], [5.401, 6.704, 4.356], [9.344, 9.019, 7.161], [1.894, 8.51, 10.244], [1.502, 0.174, 1.071], [2.325, 6.571, 3.715], [2.121, 3.673, 6.889], [1.133, 1.541, 6.341], [8.094, 2.042, 7.958], [7.643, 1.598, 3.25], [8.479, 7.181, 1.445], [1.764, 10.316, 4.706], [8.687, 7.669, 4.436], [4.565, 0.98, 3.285], [9.457, 8.957, 9.758], [7.367, 5.023, 5.583], [7.229, 10.289, 6.995], [5.576, 3.022, 1.917], [4.514, 0.27, 6.914], [6.985, 3.585, 10.386], [9.008, 3.189, 1.628], [7.082, 5.07, 2.489], [1.052, 5.081, 1.677], [4.147, 5.331, 2.046], [4.584, 4.16, 10.093], [3.584, 8.276, 5.204], [8.394, 1.293, 0.039]]}}, "run_times": ["melt and quench on the learned potential PET-MAD-S 1.6 (with VASP's single points, to correct its pressure), 6 runs (100 to 103 atoms): 3,138 to 7,266 s each on 4 vCPUs (AMD EPYC, Intel Xeon).", "r²SCAN+rVV10 relaxation in VASP, 6 runs (100 to 103 atoms): 379 to 894 s each on 16 vCPUs (AMD EPYC, Intel Xeon).", "r²SCAN response to a field in VASP, 4 runs (100 to 101 atoms): 979 to 3,984 s each on 16 vCPUs (AMD EPYC, Intel Xeon).", "r²SCAN+rVV10 force constants in VASP, 4 runs (100 to 101 atoms): 375 to 649 s each on 16 vCPUs (AMD EPYC, Intel Xeon).", "r²SCAN+rVV10 elastic constants in VASP, 6 runs (100 to 103 atoms): 726 to 1,683 s each on 16 vCPUs (AMD EPYC, Intel Xeon).", "HSE06 levels in VASP, 4 runs (100 to 101 atoms): 187 to 430 s each on 16 vCPUs (AMD EPYC, Intel Xeon).", "r²SCAN optical spectrum in VASP, 4 runs (100 to 101 atoms): 491 to 1,063 s each on 16 vCPUs (AMD EPYC)."]}